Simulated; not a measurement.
{"formula": "VFe3As4", "space_group": "Pm", "property": "magnetocrystalline anisotropy and orbital moments", "method": {"name": "r²SCAN with spin–orbit coupling, in the projected form, by second variation, summed by tetrahedra, without the spins' canting", "program": "dft", "known_error": "On 20 ferromagnetic metals in our tests, given their measured structures and orders, it had the measured easy direction for 16 and the anisotropy constant within a factor of two for 10, but another order can reverse its sign. r²SCAN has no unique form for spins that can tilt. On 60 random magnets with small cells, in the DFT code but with smearing, older PAW data and coarser k-meshes, the spin–orbit part in its multicollinear form, which we trust less, differed from the projected form's by a median of 21%, and had the other sign for 6."}, "notes": ["The anisotropy field is 2K/M, the magnetic hardness is √(K/μ₀M²), and the bound on the energy product is for a coercivity as large as that field.", "The anisotropy is for 0 K, and includes the dipolar energy. We haven't tested the orbital moments against measurements.", "The remaining notes are on the crystal's structure and ground state.", "r²SCAN puts the magnetic metals Cr, Fe and Co too low in energy beside many of their compounds, so one that has been made can seem unstable, most of all where that element is among its competing phases.", "r²SCAN can give a metal moments that are too large, or that the real one lacks, and can choose the wrong order."], "caution": "The crystal's structure or ground state is in some doubt; see the notes after the results.", "values": {"anisotropy_constant_MJ_per_m3": 0.2, "anisotropy_energy_meV_per_magnetic_atom": 0.036, "easy_axis": "b", "hard_axis": "[1 0 −1]", "direction_is_clear_of_the_k_point_error": true, "anisotropy_field_T": 1.6, "magnetic_hardness_parameter": 1.62, "bound_on_the_energy_product_kJ_per_m3": 19, "spin_magnetisation_T": 0.31, "orbital_moments_μB": {"spins along b": {"V": -0.002, "Fe1": 0.071, "Fe2": 0.052, "Fe3": 0.061}, "spins along [1 0 0.80]": {"V": -0.007, "Fe1": 0.071, "Fe2": 0.059, "Fe3": 0.055}}}, "structure": {"cell": {"a": 5.543, "b": 3.396, "c": 6.239, "beta": 89.92}, "sites": [["V", "1a", 0, 0, 0], ["Fe", "1a", 0.4919, 0, 0.073], ["Fe", "1b", 0.4935, 0.5, 0.498], ["Fe", "1b", 0.9958, 0.5, 0.5918], ["As", "1a", 0.2089, 0, 0.3711], ["As", "1a", 0.7046, 0, 0.7109], ["As", "1b", 0.2959, 0.5, 0.8592], ["As", "1b", 0.7804, 0.5, 0.2164]], "relaxed_in": "r²SCAN", "starting_structure": "a calculated one from the Open Quantum Materials Database"}, "ground_state": {"method": "r²SCAN", "program": "dft", "energy_above_hull_meV_per_atom": 29, "magnetic_order": "ferrimagnetic", "kind_of_order_is_decided_in_this_method": false}, "notes_on_the_results": {"notes": ["In the calculated order, spins are parallel out to 2.77 Å, and opposed in all of the Fe2–Fe3 pairs at 2.82 Å and in all at 2.85 Å. An element's sites are numbered as they come in the structure. The real crystal's pattern can be another.", "Spin–orbit coupling is added to the collinear state by second variation. In r²SCAN the spin moments within atomic spheres are V 1.01, Fe1 2.27, Fe2 −2.22, Fe3 2.19, As1 −0.03, As2 −0.05, As3 −0.05, As4 −0.08 μB. The magnetic atoms are taken to be those of V, Fe1, Fe2 and Fe3.", "The easiest direction is b. Spins along [1 0 0.80] cost 0.0357 meV per magnetic atom more, and along [1 0 −1], the hardest, 0.1105. The barrier between the first two is K = 0.195 MJ/m³, to within about 0.042 from the k-points and how they are summed.", "In meV per magnetic atom, the energy along [1 0 0.80] less that along b is made of +0.0225 from spin–orbit coupling in second variation with smearing, −0.0015 from removing the smearing and +0.0147 from the dipolar fields between the atoms (without a sample's shape). Half the change in each element's spin–orbit energy is V +0.0084, Fe −0.0168, As +0.0295. That splits what two elements cause together equally between them, and would add up to the first part if second order were exact.", "Orbital moments are means over a site's atoms, projected on orthogonalised (Löwdin) atomic orbitals, in second variation, and positive where parallel to the atom's spin.", "The dipolar part is summed over the spin density of the run without spin–orbit coupling. It leaves out each atom's field on itself, taking an atom to be all the points that lie nearest to it. With touching spheres as the atoms, it would be +0.0149 meV per magnetic atom, in place of +0.0147.", "In its projected form, r²SCAN sees the spin density only along the direction that is being tested, so a tilt of the spins away from that direction has no exchange field. Symmetry lets the spins cant when they lie along some of these directions. The projected form leaves out the energy of that canting, which can exceed the whole anisotropy, and reverse its sign.", "The finest k-mesh has 2,880 points. The directions' energies are summed on it by tetrahedra, which have no smearing but converge more slowly with the k-mesh. The density, the spin and orbital moments and the elements' shares have a Gaussian smearing of 0.1 eV. The PAW data and the cutoff, of 561 eV, are the defaults of the DFT code.", "The remaining notes are on the crystal's structure and ground state.", "The magnetic order is undecided, since the lowest states are too close to rank with confidence."]}, "run_times": {"this_property": ["r²SCAN single point (8 atoms, 360 k-points, spin-polarised): 26 s on 8 vCPUs (Intel Xeon).", "NumPy and SciPy, dipolar sum over the spin density: 2 s on 8 vCPUs (Intel Xeon).", "r²SCAN single point with force-theorem magnetic anisotropy, continued from the converged state (8 atoms, 360 k-points, 2,880-point k-mesh for the non-self-consistent bands, spin-polarised): 4.5 min on 8 vCPUs (Intel Xeon).", "Together these used 40 vCPU-minutes."]}}